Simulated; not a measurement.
{"formula": "Pd2ZrSn", "space_group": "Fm-3m", "property": "phonon spectrum", "method": {"name": "harmonic phonons by finite displacements in r²SCAN", "program": "Our DFT code for the forces and phonopy 4.13 for the interpolation, with our own scripts for the force constants and sums", "known_error": "In our tests of r²SCAN, 11 of 136 crystals with a measured structure had an imaginary mode, and in 7 crystals whose lowest mode was at 20i to 73i cm⁻¹, VASP's lay within 9 cm⁻¹ of it."}, "notes": ["The force constants are from frozen waves at 6 distinct wavevectors, on a superlattice that is at least 13 Å across.", "The electrons are smeared by 0.15 eV, which weakens any anomaly that comes from the Fermi surface.", "The zone's boundary is listed only where a wave doubles the cell.", "In a metal an imaginary mode can depend on the functional: in our test on a compound without moments, one of about 70i cm⁻¹ in r²SCAN was a real 75 in PBEsol.", "The k-points can move a metal's low modes far: in our tests a denser mesh raised one by half in one metal, and made a large imaginary one real in another.", "The dispersion's lines are in the reciprocal axes of the conventional cell, and run from Γ up to the wave that doubles the primitive cell. A point with * is interpolated, which is least sure for the lowest branches, and can make a real mode imaginary.", "A negative frequency is an imaginary one.", "The values leave out spin–orbit coupling."], "caution": "Some of these results are doubtful; see the notes after them.", "structure": {"cell": {"a": 6.593}, "sites": [["Pd", "8c", 0.25, 0.25, 0.25], ["Zr", "4a", 0, 0, 0], ["Sn", "4b", 0.5, 0.5, 0.5]], "relaxed_in": "r²SCAN", "starting_structure": "a calculated one from the Materials Cloud three-dimensional crystals database, as copied in the data set Massive Atomic Diversity"}, "values": {"has_imaginary_modes": true, "most_imaginary_frequency_cm-1": -32, "most_imaginary_at": "X", "highest_frequency_cm-1": 186, "optical_frequencies_at_gamma_cm-1": [83, 83, 83, 126, 126, 126, 162, 162, 162], "frequencies_at_zone_boundary_cm-1": {"X": [-32, -32, 36, 83, 83, 101, 101, 120, 120, 183, 186, 186], "L": [51, 51, 54, 56, 57, 57, 146, 146, 146, 159, 159, 177]}, "dispersion_cm-1": {"(ζ, 0, 0)": {"ζ = 0": [0, 0, 0, 83, 83, 83, 126, 126, 126, 162, 162, 162], "ζ = 1/4*": [33, 33, 48, 73, 73, 81, 127, 127, 133, 155, 166, 166], "ζ = 1/2": [48, 48, 59, 59, 70, 79, 126, 126, 132, 157, 176, 176], "ζ = 3/4*": [-12, -12, 50, 77, 77, 94, 113, 123, 123, 175, 183, 183], "ζ = 1": [-32, -32, 36, 83, 83, 101, 101, 120, 120, 183, 186, 186]}, "(ζ, ζ, 0)": {"ζ = 0": [0, 0, 0, 83, 83, 83, 126, 126, 126, 162, 162, 162], "ζ = 1/4*": [10, 45, 61, 63, 75, 85, 126, 131, 136, 157, 163, 169], "ζ = 1/2": [-16, 27, 32, 67, 85, 90, 115, 140, 147, 159, 168, 177], "ζ = 3/4*": [-31, 46, 49, 62, 64, 83, 105, 126, 139, 177, 182, 183], "ζ = 11/12*": [-33, -26, 38, 80, 83, 94, 102, 121, 125, 183, 185, 186], "ζ = 1": [-32, -32, 36, 83, 83, 101, 101, 120, 120, 183, 186, 186]}, "(ζ, ζ, ζ)": {"ζ = 0": [0, 0, 0, 83, 83, 83, 126, 126, 126, 162, 162, 162], "ζ = 1/8*": [18, 18, 52, 71, 81, 81, 127, 129, 129, 162, 162, 164], "ζ = 1/4*": [32, 32, 45, 75, 75, 87, 129, 136, 136, 161, 161, 167], "ζ = 3/8*": [33, 44, 44, 65, 65, 82, 141, 143, 143, 160, 160, 173], "ζ = 1/2": [51, 51, 54, 56, 57, 57, 146, 146, 146, 159, 159, 177]}}, "density_of_states": {"bin_width_cm-1": 10, "percent_of_modes": [1, 2, 4, 7, 5, 5, 7, 9, 5, 2, 2, 4, 7, 6, 5, 3, 7, 9, 6], "percent_imaginary": 2.7}, "mean_frequency_cm-1": null, "zero_point_energy_meV_per_atom": null, "vibrational_entropy_J_per_K_mol_atoms": null, "isochoric_heat_capacity_J_per_K_mol_atoms": null}, "ground_state": {"method": "r²SCAN", "program": "our DFT code", "energy_above_hull_meV_per_atom": 47, "magnetic_order": "none"}, "notes_on_the_results": {"notes": ["The imaginary modes weren't calculated again with more k-points, although too few can make one where the bands are steep.", "There are imaginary modes at 2 of the 6 wavevectors that were calculated. The lowest calculated mode is 32i cm⁻¹ at X. It has 81% of its kinetic energy on Pd and 13% on Sn, and moves the atoms mostly across the wavevector. Pd moves furthest. So the crystal, as calculated, would distort at 0 K, unless zero-point motion prevents it. Heat can make such a structure stable, which harmonic phonons can't show.", "The sums over the modes don't count as values, since they need every mode to be real. With every imaginary mode, which is 2.7% of all, taken as a real one of the same size, the sums over the zone give a mean frequency of 102 cm⁻¹, a zero-point energy of 19.1 meV per atom, and at 298 K an entropy of 47.8 and a heat capacity of 24.3 J/(K·mol of atoms)."]}, "run_times": {"this_property": ["Our DFT code, r²SCAN single point (4 atoms, 3,456 k-points): 11 s on 4 vCPUs (AMD EPYC).", "Our DFT code, r²SCAN single point, 11 runs: from 32 s (4 atoms, 3,456 k-points) to 3.3 min (16 atoms, 864 k-points) on 16 vCPUs (AMD EPYC), summing to 20 min.", "phonopy, phonon spectrum and thermal properties from given force constants (4 atoms): 2 s on 4 vCPUs (AMD EPYC).", "phonopy, phonon density of states from given force constants (4 atoms): 2 s on 4 vCPUs (AMD EPYC).", "phonopy, phonon dispersion from given force constants (4 atoms): 2 s on 4 vCPUs (AMD EPYC).", "Together these used 5.3 vCPU-hours."]}}